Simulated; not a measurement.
{"material": "amorphous SiO₂/largely crystalline HfO₂ with an oxide layer of 75% Ho and 25% Ba", "family": "dipole layers between amorphous silica and largely crystalline hafnia", "design": {"dopant": "Ba", "codopant": "Ho", "share": 75}, "added_cations_1e14_per_cm2": {"Ba": 1.81, "Ho": 5.44}, "method": "Learned potentials made this structure. NEP89 quenched the two films, and PET-MAD relaxed them, and then, with every mass set to 25 u, melted the middle of the stack at 5000 K, held it at 3200 K for 4.5 ps, cooled it to 1400 K in 9 ps and then to 100 K, and relaxed it. r²SCAN in our DFT code at 500 eV (PAW, Γ point, dipole correction) then relaxed it for up to 12 steps, towards 0.12 eV/Å. Atoms tagged 0 stayed where the potentials put them, and those tagged 2 moved as one body. The undoped stacks' and crystalline oxides' values were calculated beforehand in our DFT code, with the same PAW files. A threshold shift is the vacuum step of a blank, which is the same stack with a layer of HfO₂, less this stack's. The learned potential is poor for open 4f shells, so it melted Y in place of Ho, and only the DFT relaxation tells the two apart. There Ho is trivalent, with its 4f electrons held in the core, so their levels are left out of the gap.", "check_against_measurements": "This method missed its check: for six elements, differences between mean shifts were 0.32 V off, where 0.25 was allowed and predicting no change gives 0.44. That supports a large change's direction, and not its size. The other quantities are unchecked. No measured shift was compared for Ba. No measured shift was compared for Ho.", "limits": "There is no silicon channel, gate metal or fixed charge, and the layer was put at the interface by hand. The potentials have no explicit long-range electrostatics. PET-MAD's energies favour large dipoles more than r²SCAN's do, so it probably exaggerates differences between layers. The slab's free faces can set its gap. The melt's height is fixed by an assumed volume for each oxide, which the added thickness mostly repeats.", "note": "This is one small glass. Its step scatters from glass to glass by 0.6 to 1.2 V, depending on the layer, so only the mean of many is a prediction. A state's shares are as our DFT code divides it among the atoms, and another division would give other shares.", "caution": "Some of these results are doubtful; see the notes after them.", "zero_of_the_shifts": "The blank only adds HfO₂ to HfO₂, which should shift nothing, yet its vacuum step lies 0.26 ± 0.05 V from that of the stack with no layer, for an unknown cause. So the zero of these shifts is unsure by about that much, and those from the blank were mostly more negative than the measured ones.", "threshold_shift_of_all_cells_V": {"mean": -0.553, "standard_error": 0.078, "cells": 128, "mean_from_the_stack_with_no_layer": -0.289}, "r2SCAN": {"vacuum_step_hafnia_less_silica_eV": -1.236, "slab_gap_eV": 3.881, "highest_filled_state_shares": {"O": 0.94, "Si": 0.04, "Hf": 0.0, "Ba": 0.02, "Ho": 0.0}, "lowest_empty_state_shares": {"O": 0.4, "Si": 0.0, "Hf": 0.6, "Ba": 0.0, "Ho": 0.0}, "threshold_shift_V": -0.708, "largest_force_left_eV_per_angstrom": 0.466, "dopants": {"Ba": {"effective_coordination_number": 3.76, "oxygen_bond_angstrom": 2.623, "share_of_its_oxygens_on_Si": 0.9, "share_of_its_oxygens_on_Hf": 0.2}, "Ho": {"effective_coordination_number": 5.97, "oxygen_bond_angstrom": 2.292, "share_of_its_oxygens_on_Si": 0.41, "share_of_its_oxygens_on_Hf": 0.62}}, "Si_O_Si_bridges": 41, "oxygens_on_one_Si": 14, "O_O_bonds": 0}, "structure_from_the_learned_potentials": {"cell_angstrom": [10.5, 10.5, 30.0], "elements": "O O O O O Si Si O Si Si Si Si O O O O O O Si O O O Si O Si Si O Si Si O O O O O O Si O O O O Si O O O O Si Si Si O O O Si Si Si O O O O O O O Si O O O Si O O Si Si O O Hf Hf O Hf Hf O Hf O O O O O Hf O O O O Hf O O Hf Hf Hf Hf Hf O Hf O O Hf Hf O O O O O O O O Hf O O Hf O Hf O O O O O Hf O O Hf O O O O O Hf O O O O Hf O Hf O O O Hf O Ba O Ho O O O O O O O Ho O Ho O O Ho Ba Ho Ho", "tags": "1110001010101101001111000100110001011100111010110101001111011100011100002121211222111211111221211111222121112222222222212111111221222111211212221111111111111111111", "positions_angstrom": [[6.939, 0.616, 9.58], [1.229, 7.86, 10.125], [8.191, 2.599, 10.74], [3.056, 2.138, 5.607], [9.836, 2.84, 7.899], [6.588, 8.017, 8.856], [8.758, 6.987, 12.278], [6.633, 6.939, 7.652], [2.786, 8.192, 9.643], [5.746, 5.693, 7.164], [2.307, 1.064, 15.753], [9.728, 3.36, 6.345], [9.092, 0.14, 10.864], [6.459, 1.092, 15.454], [7.892, 8.933, 8.702], [5.362, 9.401, 14.66], [4.562, 0.267, 6.774], [6.863, 2.815, 7.84], [5.006, 7.107, 11.386], [4.068, 6.602, 19.087], [5.614, 2.773, 10.188], [6.28, 7.462, 10.355], [1.737, 2.535, 6.44], [1.404, 1.349, 7.516], [3.181, 6.99, 7.02], [0.425, 6.395, 10.263], [0.522, 5.616, 8.849], [4.098, 9.515, 7.641], [9.518, 1.748, 11.077], [3.428, 7.612, 15.168], [2.936, 9.624, 8.792], [5.341, 8.984, 8.53], [10.031, 4.957, 6.47], [10.004, 2.066, 12.58], [1.696, 6.51, 6.618], [9.591, 2.975, 13.918], [3.75, 8.066, 10.898], [3.096, 9.388, 13.214], [3.284, 7.019, 8.654], [5.412, 4.876, 8.525], [5.33, 0.016, 15.886], [0.317, 1.839, 10.072], [5.187, 7.69, 12.94], [1.871, 3.975, 7.209], [1.679, 1.543, 17.213], [6.883, 3.196, 6.245], [2.075, 6.746, 15.504], [0.746, 5.654, 13.042], [3.531, 8.483, 6.518], [9.388, 6.601, 10.767], [0.426, 2.668, 5.484], [4.142, 8.495, 13.951], [5.512, 3.273, 8.64], [0.095, 1.511, 8.472], [8.189, 8.457, 12.239], [4.806, 5.557, 11.513], [1.139, 5.521, 11.475], [10.252, 6.975, 13.152], [6.562, 4.777, 6.115], [6.508, 1.128, 12.196], [10.377, 4.426, 13.685], [8.328, 10.32, 9.39], [9.449, 0.382, 8.374], [4.343, 6.039, 6.44], [8.344, 2.953, 5.637], [6.75, 1.74, 10.752], [2.404, 2.424, 14.918], [7.931, 5.966, 13.205], [0.892, 5.282, 7.31], [4.426, 1.811, 6.398], [4.299, 2.592, 7.821], [5.72, 2.302, 5.55], [7.49, 1.805, 24.085], [0.605, 2.997, 20.429], [2.237, 0.661, 24.505], [0.471, 8.038, 20.282], [3.989, 1.811, 24.085], [6.008, 6.163, 16.821], [9.151, 0.048, 18.966], [2.234, 5.915, 24.513], [0.486, 3.064, 22.506], [9.237, 8.354, 24.454], [2.192, 9.422, 20.82], [5.861, 9.683, 17.163], [4.082, 2.786, 20.283], [5.741, 0.661, 24.508], [9.383, 4.238, 20.699], [7.502, 4.271, 18.526], [9.68, 1.668, 19.952], [5.71, 0.158, 19.184], [9.23, 9.459, 20.836], [0.484, 5.59, 22.698], [3.984, 7.065, 24.083], [5.631, 5.256, 18.63], [9.237, 9.722, 22.976], [6.964, 7.842, 17.261], [7.634, 8.048, 20.497], [5.665, 4.271, 20.667], [9.435, 5.351, 18.691], [0.378, 9.453, 18.745], [9.234, 5.913, 24.516], [0.486, 1.808, 24.086], [5.738, 9.726, 22.98], [2.217, 1.78, 20.381], [5.736, 5.917, 24.512], [0.615, 7.548, 15.646], [9.274, 0.339, 16.964], [2.293, 4.304, 20.824], [7.489, 0.34, 22.688], [5.736, 3.103, 24.46], [9.238, 3.099, 24.468], [2.236, 9.728, 22.976], [2.233, 8.356, 24.448], [0.486, 8.316, 22.496], [7.487, 7.062, 24.085], [0.486, 0.343, 22.69], [9.236, 4.472, 22.993], [7.496, 3.062, 22.507], [5.733, 8.357, 24.454], [9.35, 10.186, 14.115], [3.987, 8.317, 22.496], [2.166, 6.934, 20.65], [2.338, 5.532, 19.117], [4.025, 9.382, 18.925], [5.736, 1.559, 20.693], [10.06, 9.484, 15.741], [9.214, 6.876, 20.334], [7.491, 8.312, 22.498], [3.986, 5.589, 22.7], [0.619, 6.594, 18.768], [3.99, 0.343, 22.692], [5.737, 4.477, 22.99], [2.238, 3.102, 24.46], [4.257, 1.438, 18.72], [5.752, 9.236, 20.837], [9.59, 4.544, 16.699], [0.485, 7.064, 24.082], [3.906, 4.094, 18.661], [3.833, 8.142, 20.414], [9.235, 0.656, 24.506], [8.139, 8.305, 15.593], [7.488, 5.589, 22.699], [2.234, 4.475, 22.989], [3.988, 3.065, 22.503], [0.912, 9.892, 12.527], [8.674, 6.824, 17.535], [7.299, 9.94, 13.466], [6.557, 6.933, 19.288], [3.791, 0.432, 16.062], [7.588, 9.227, 18.856], [1.947, 5.847, 14.087], [0.748, 4.02, 18.676], [8.039, 3.21, 14.259], [7.401, 1.329, 18.557], [9.065, 6.22, 15.358], [2.226, 5.657, 16.704], [8.142, 2.23, 16.42], [10.133, 2.325, 15.281], [1.336, 10.327, 15.289], [7.526, 2.868, 20.259], [5.768, 4.286, 13.305], [1.169, 3.585, 16.41], [2.348, 0.242, 18.87]]}, "structure_after_r2SCAN": {"cell_angstrom": [10.5, 10.5, 30.0], "elements": "O O O O O Si Si O Si Si Si Si O O O O O O Si O O O Si O Si Si O Si Si O O O O O O Si O O O O Si O O O O Si Si Si O O O Si Si Si O O O O O O O Si O O O Si O O Si Si O O Hf Hf O Hf Hf O Hf O O O O O Hf O O O O Hf O O Hf Hf Hf Hf Hf O Hf O O Hf Hf O O O O O O O O Hf O O Hf O Hf O O O O O Hf O O Hf O O O O O Hf O O O O Hf O Hf O O O Hf O Ba O Ho O O O O O O O Ho O Ho O O Ho Ba Ho Ho", "tags": "1110001010101101001111000100110001011100111010110101001111011100011100002121211222111211111221211111222121112222222222212111111221222111211212221111111111111111111", "positions_angstrom": [[6.948, 0.599, 9.634], [1.221, 7.963, 9.989], [8.271, 2.709, 10.471], [3.056, 2.138, 5.607], [9.836, 2.84, 7.899], [6.588, 8.017, 8.856], [8.97, 7.094, 12.222], [6.633, 6.939, 7.652], [2.802, 8.202, 9.651], [5.746, 5.693, 7.164], [3.132, 1.294, 15.542], [9.728, 3.36, 6.345], [9.095, 0.274, 10.912], [7.293, 1.369, 15.179], [7.892, 8.933, 8.702], [6.136, 9.646, 14.382], [4.562, 0.267, 6.774], [6.863, 2.815, 7.84], [5.071, 7.096, 11.376], [5.055, 6.89, 18.562], [5.627, 2.774, 10.182], [6.301, 7.417, 10.31], [1.737, 2.535, 6.44], [1.404, 1.349, 7.516], [3.181, 6.99, 7.02], [0.508, 6.496, 10.189], [0.522, 5.616, 8.849], [4.098, 9.515, 7.641], [9.55, 1.888, 11.0], [3.98, 8.084, 14.987], [2.936, 9.624, 8.792], [5.341, 8.984, 8.53], [10.031, 4.957, 6.47], [10.002, 2.481, 12.433], [1.696, 6.51, 6.618], [10.056, 3.352, 13.836], [3.738, 7.996, 10.926], [3.9, 9.976, 13.023], [3.284, 7.019, 8.654], [5.412, 4.876, 8.525], [6.168, 0.274, 15.591], [0.394, 1.864, 10.05], [5.447, 7.767, 12.808], [1.871, 3.975, 7.209], [2.575, 1.91, 16.953], [6.883, 3.196, 6.245], [2.722, 7.064, 15.208], [1.164, 5.992, 12.906], [3.531, 8.483, 6.518], [9.494, 6.617, 10.729], [0.426, 2.668, 5.484], [4.749, 8.888, 13.758], [5.512, 3.273, 8.64], [0.095, 1.511, 8.472], [8.318, 8.523, 12.104], [4.907, 5.549, 11.569], [1.386, 5.717, 11.334], [10.46, 7.097, 13.106], [6.562, 4.777, 6.115], [6.832, 1.436, 12.229], [11.042, 4.648, 13.617], [8.346, 10.314, 9.423], [9.449, 0.382, 8.374], [4.343, 6.039, 6.44], [8.344, 2.953, 5.637], [6.859, 1.838, 10.698], [3.112, 2.526, 14.49], [8.165, 6.042, 13.121], [0.892, 5.282, 7.31], [4.426, 1.811, 6.398], [4.299, 2.592, 7.821], [5.72, 2.302, 5.55], [8.54, 2.073, 23.7], [1.635, 3.272, 20.032], [3.287, 0.93, 24.119], [1.538, 8.311, 19.925], [5.039, 2.08, 23.7], [7.192, 6.367, 16.411], [10.207, 0.265, 18.591], [3.284, 6.184, 24.127], [1.536, 3.333, 22.121], [10.287, 8.623, 24.069], [3.252, 9.67, 20.446], [6.786, 9.993, 16.86], [5.088, 3.068, 19.912], [6.792, 0.93, 24.123], [10.394, 4.504, 20.306], [8.437, 4.392, 18.107], [10.732, 1.957, 19.468], [6.712, 0.432, 18.899], [10.26, 9.732, 20.46], [1.534, 5.859, 22.313], [5.034, 7.334, 23.697], [6.666, 5.496, 18.282], [10.287, 9.991, 22.591], [7.892, 8.187, 16.95], [8.672, 8.289, 20.136], [6.705, 4.55, 20.277], [10.466, 5.672, 18.352], [1.447, 9.73, 18.42], [10.284, 6.182, 24.13], [1.536, 2.076, 23.7], [6.788, 9.994, 22.594], [3.235, 2.041, 20.013], [6.786, 6.186, 24.127], [1.297, 7.798, 15.453], [10.094, 0.451, 16.592], [3.34, 4.568, 20.419], [8.539, 0.608, 22.302], [6.786, 3.372, 24.074], [10.288, 3.368, 24.083], [3.286, 9.997, 22.591], [3.284, 8.625, 24.063], [1.536, 8.585, 22.11], [8.537, 7.33, 23.699], [1.536, 0.612, 22.305], [10.286, 4.74, 22.608], [8.546, 3.331, 22.121], [6.783, 8.626, 24.069], [10.263, 10.342, 13.598], [5.038, 8.586, 22.111], [3.229, 7.181, 20.238], [3.357, 5.794, 18.684], [5.038, 9.652, 18.583], [6.741, 1.855, 20.369], [10.835, 9.612, 15.276], [10.265, 7.149, 20.014], [8.542, 8.58, 22.113], [5.036, 5.858, 22.314], [1.63, 6.877, 18.403], [5.04, 0.612, 22.307], [6.787, 4.746, 22.605], [3.289, 3.371, 24.075], [5.272, 1.709, 18.38], [6.791, 9.514, 20.484], [10.502, 4.819, 16.448], [1.535, 7.332, 23.697], [4.951, 4.359, 18.261], [4.896, 8.367, 20.014], [10.286, 0.925, 24.121], [8.885, 8.564, 15.254], [8.539, 5.858, 22.313], [3.284, 4.744, 22.604], [5.039, 3.333, 22.118], [2.089, 11.461, 12.55], [9.565, 7.116, 17.294], [8.117, 10.265, 13.218], [7.468, 7.17, 19.052], [4.639, 0.719, 15.853], [8.585, 9.469, 18.509], [2.499, 6.31, 13.727], [1.77, 4.303, 18.285], [8.662, 3.832, 14.488], [8.401, 1.542, 18.311], [9.291, 6.161, 15.167], [3.054, 5.854, 16.267], [8.91, 2.416, 16.324], [10.766, 2.498, 14.988], [2.138, 10.581, 15.131], [8.549, 3.123, 19.906], [6.18, 4.304, 13.205], [1.919, 3.864, 16.033], [3.368, 0.503, 18.532]]}, "notes_on_the_results": {"known_limit": "Where our DFT code holds a lanthanide's 4f shell in the core, it uses pslibrary's PAW files with an added f projector. That projector was set by agreement with VASP, so a repeat in VASP isn't wholly independent. "}, "run_times": ["melt and quench of 2 cells with the learned potential PET-MAD, 64 runs (163 atoms): 2,783 to 5,676 s each on 4 vCPUs (AMD EPYC, Intel Xeon).", "r²SCAN relaxation in our DFT code, 128 runs (163 atoms): 131 to 1,271 s each on 16 vCPUs (AMD EPYC, Intel Xeon).", "HSE06 single point in our DFT code, 4 runs (163 atoms): 660 to 1,453 s each on 16 vCPUs (Intel Xeon)."]}